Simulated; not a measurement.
{"formula": "La2AuS4", "space_group": "P2_1/c", "property": "Mössbauer parameters", "of": {"nucleus": "197Au"}, "method": {"name": "r²SCAN", "program": "dft", "known_error": "Those of linear gold(I) were 11 to 38% too small, and those of square-planar gold(III) up to 1.9 mm/s off, most of all where the measured one is near zero."}, "notes": ["Spin–orbit coupling is left out, which can move the gradients at and beside Au. In our tests it moved some heavy elements' by next to nothing, and Bi's in Bi₂Se₃ by over half.", "Where the asymmetry is near 1, the signs and Vzz's axis say little.", "The remaining notes are on the crystal's structure and ground state.", "The gap in r²SCAN is typically 20 to 30% too narrow, by our tests."], "structure": {"cell": {"a": 8.01, "b": 7.596, "c": 10.95, "beta": 102.6}, "sites": [["La", "4e", 0.0457, 0.1991, 0.3465], ["La", "4e", 0.4392, 0.1413, 0.16], ["Au", "4e", 0.3468, 0.5925, 0.0547], ["S", "4e", 0.1063, 0.5436, 0.4678], ["S", "4e", 0.1561, 0.1103, 0.6119], ["S", "4e", 0.2551, 0.6079, 0.7951], ["S", "4e", 0.4284, 0.1973, 0.8998]], "relaxed_in": "r²SCAN", "starting_structure": "a guess, made by putting other elements into another crystal's structure, and relaxing or resizing it with learned potentials"}, "values": {"sites": {"Au": {"isomer_shift_mm_per_s": null, "quadrupole_splitting_mm_per_s": -4.2, "Vzz_1e21_V_per_m2": -34.9, "asymmetry": 0.93, "Vzz_axis": "at 12° to its shortest bond (to S)"}}}, "ground_state": {"method": "r²SCAN", "program": "dft", "energy_above_hull_meV_per_atom": 40, "magnetic_order": "none"}, "notes_on_the_results": {"notes": ["The parameters are for atoms at rest. Velocities are for the γ ray of 77.3 keV. The splitting has the sign of eQVzz, for the ground level's tabulated quadrupole moment Q of +547 mb (Stone, IAEA, INDC(NDS)-0833, 2021).", "At Au the isomer shift comes out as +0.87 mm/s.", "By Löwdin's projections in the DFT code, Au's d orbitals hold 9.65 electrons, and dxy + dx²−y² − (dxz + dyz)/2 − dz² is +0.17, with z along the axis of Vzz. These counts move charge from anions to cations, so they compare only between sites with like neighbours, and to about 0.03 electron. A positive imbalance makes Vzz more positive, but uneven p orbitals, which aren't counted, often outweigh it.", "The isomer shift is against a source in Pt, from the density at the nucleus by a straight line that is fitted to the measured shifts of 12 sites. It misses those by nearly a fifth of their range, so the shift isn't given as a value."]}, "run_times": {"this_property": ["r²SCAN single point with electric field gradients (28 atoms, 60 k-points): 36 s on 4 vCPUs (Intel Xeon).", "r²SCAN single point (28 atoms, 60 k-points): 27 s on 16 vCPUs (AMD EPYC).", "Together these used 9.6 vCPU-minutes."]}}